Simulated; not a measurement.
{"formula": "Y4SiSe2", "space_group": "Cmcm", "property": "relaxed structure and formation energy", "method": {"name": "r²SCAN+rVV10", "program": "dft", "known_error": "On compounds with a large volume per atom in our tests, it missed measured formation enthalpies by 0.06 eV per atom and volumes by 1.7% on average. Its competing phases and elements may have used any of our builds. Put on one zero, their energies agreed within 0.13 meV per atom in nine of ten, but about one magnetic run in fifty ended in another state."}, "notes": ["A learned potential took the relaxation's first steps, and DFT finished it. No distortion of lower symmetry was looked for, except any that an order of spins or orbitals brings, so the crystal may be unstable against one.", "The hull is built from a list of measured and predicted phases of these elements, in the same method. Most of those were relaxed by a learned potential and then loosely by DFT, which in a few left the potential's cell as it was.", "In our tests the cohesive energies of 22 transition metals missed by 0.4 eV per atom on average, and a compound carries its elements' errors in proportion.", "The states at the Fermi level are averaged over about 0.1 eV.", "A label such as Y1 counts that element's sites, in the structure's order.", "The formation energy is relative to hcp Y (ferromagnetic in r²SCAN+rVV10, unlike the real metal; the moments lower that metal by about 40 meV per Y atom), diamond Si and trigonal Se.", "Our list of phases has no other structure of this formula, so none was compared."], "caution": "Some of these results are doubtful; see the notes after them.", "structure": {"cell": {"a": 4.019, "b": 13.083, "c": 13.466}, "sites": [["Y", "4a", 0, 0, 0], ["Y", "4c", 0, 0.4522, 0.25], ["Y", "8f", 0, 0.2811, 0.6271], ["Si", "4c", 0, 0.106, 0.25], ["Se", "8f", 0, 0.3613, 0.064]], "relaxed_in": "r²SCAN+rVV10", "before_relaxation": {"source": "a calculated one from the Alexandria database", "space_group": "Cmcm", "cell": {"a": 4.036, "b": 13.128, "c": 13.559}, "sites": [["Y", "4a", 0, 0, 0], ["Y", "4c", 0, 0.4521, 0.25], ["Y", "8f", 0, 0.2812, 0.6277], ["Si", "4c", 0, 0.1067, 0.25], ["Se", "8f", 0, 0.3608, 0.0635]]}}, "values": {"formation_energy_eV_per_atom": -1.431, "energy_above_hull_meV_per_atom": 90, "cohesive_energy_eV_per_atom": 5.37, "band_gap_eV": 0.0, "states_at_fermi_level_per_eV_per_atom": 0.5, "unenhanced_sommerfeld_coefficient_mJ_per_K2_per_mol_of_atoms": 1.18, "density_g_per_cm3": 5.08, "volume_Å3_per_atom": 25.29, "magnetic_order": "antiferromagnetic", "kind_of_order_is_decided_in_this_method": true, "net_moment_μB_per_formula_unit": 0.0, "dimensions_of_bonding": 3, "is_polar": false, "nearest_neighbours_Å": {"Y–Se": 2.77, "Y–Si": 2.84}, "neighbours": {"Y1": "4 Se at 2.84 Å and 2 Si at 3.64 Å [YSe₄ square]", "Y2": "2 Se at 2.77 Å and 2 Si at 2.84 Å [YSe₂Si₂, with angles of 90, 108 and 129°]", "Y3": "3 Se (1 at 2.78 and 2 at 2.87 Å), 2 Si at 2.99 Å and 1 Y at 3.31 Å", "Si": "8 Y (2 at 2.84, 4 at 2.99 and 2 at 3.64 Å)", "Se": "6 Y at 2.77 to 2.87 Å [SeY₆ octahedron]"}, "lowest_mixture_of_other_formulas": [{"formula": "Y10Si3Se7", "space_group": "C2/m", "share_of_atoms": 0.816, "formation_energy_eV_per_atom": -1.81, "structure_is_by_analogy": true}, {"formula": "Y", "share_of_atoms": 0.129}, {"formula": "Y5Si3", "space_group": "P6_3/mcm", "share_of_atoms": 0.054, "formation_energy_eV_per_atom": -0.801, "structure_is_from": "the Materials Project"}], "energy_above_that_mixture_meV_per_atom": 90}, "notes_on_the_results": {"notes": ["Through its 4 Se, Y1 shares edges with 4 Y, and corners with 12 Y (Y–Se–Y 88 to 179°). Through its 2 Se, Y2 shares corners with 10 Y (Y–Se–Y 90 to 177°). Through its 3 Se, Y3 shares edges with 3 Y, and corners with 9 Y (Y–Se–Y 88 to 179°). That count leaves out Si.", "Only some starts reach its moments, and DFT often gives such a metal moments that the real one lacks, so this one's may not be real."]}, "run_times": {"relaxation_and_ground_state": ["The learned potential PET-MAD, first guess at the structure, which DFT may not use (14 atoms): 10 s on 4 vCPUs (AMD EPYC).", "r²SCAN+rVV10 single point, 2 runs (14 atoms): 9 s (96 k-points, light settings) and 29 s (24 k-points, spin-polarised) on 4 vCPUs (AMD EPYC).", "r²SCAN+rVV10 single point, 11 runs: from 9 s (14 atoms, 288 k-points) to 48 s (28 atoms, 144 k-points, spin-polarised) on 16 vCPUs (AMD EPYC), summing to 3.7 min.", "r²SCAN+rVV10 relaxation, 2 runs (spin-polarised): 52 s (14 atoms, 108 k-points, 6 steps) and 53 s (28 atoms, 81 k-points, 5 steps) on 16 vCPUs (AMD EPYC).", "r²SCAN+rVV10 single point with band energies (28 atoms, 144 k-points, bands at 97 k-points, spin-polarised): 2.4 min on 16 vCPUs (AMD EPYC).", "Together these used 2.2 vCPU-hours."]}}